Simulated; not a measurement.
{"formula": "HfTiC2", "space_group": "R-3m", "property": "relaxed structure and formation energy", "method": {"name": "r²SCAN", "program": "dft", "known_error": "On alloys and other crystals with few anions or none in our tests, it missed measured formation enthalpies by 0.05 eV per atom and volumes by 1.5% on average. Its competing phases and elements may have used one too. Put on one zero, their energies agreed within 0.13 meV per atom in nine of ten, but about one magnetic run in fifty ended in another state."}, "notes": ["A learned potential took the relaxation's first steps, and DFT finished it. No distortion of lower symmetry was looked for, except any that an order of spins or orbitals brings, so the crystal may be unstable against one.", "The values with spin–orbit coupling rest on a further run, with no atom moved. All the others leave it out.", "The hull is built from a list of measured and predicted phases of these elements, in the same method. Most of those were relaxed by a learned potential and then loosely by DFT, which in a few left the potential's cell as it was.", "In our tests the cohesive energies of 22 transition metals missed by 0.4 eV per atom on average, and a compound carries its elements' errors in proportion.", "The states at the Fermi level are averaged over about 0.1 eV.", "The formation energy is relative to hcp Hf, ω-Ti (lower in r²SCAN than its usual form) and graphite.", "Our list of phases has no other structure of this formula, so none was compared.", "The relaxed crystal is itself among the listed phases, one from the Materials Project."], "structure": {"cell": {"a": 3.182, "c": 15.513}, "sites": [["Hf", "3a", 0, 0, 0], ["Ti", "3b", 0, 0, 0.5], ["C", "6c", 0, 0, 0.246]], "relaxed_in": "r²SCAN", "before_relaxation": {"source": "a calculated one from the Materials Project", "space_group": "R-3m", "cell": {"a": 3.194, "c": 15.48}, "sites": [["Hf", "3a", 0, 0, 0], ["Ti", "3b", 0, 0, 0.5], ["C", "6c", 0, 0, 0.2459]]}}, "values": {"formation_energy_eV_per_atom": -0.986, "energy_above_hull_meV_per_atom": 47, "cohesive_energy_eV_per_atom": 7.55, "band_gap_eV": 0.0, "states_at_fermi_level_per_eV_per_atom": 0.12, "unenhanced_sommerfeld_coefficient_mJ_per_K2_per_mol_of_atoms": 0.29, "density_g_per_cm3": 9.17, "volume_Å3_per_atom": 11.33, "magnetic_order": "none", "formation_energy_with_spin_orbit_eV_per_atom": -0.987, "band_gap_with_spin_orbit_eV": 0.0, "states_at_fermi_level_with_spin_orbit_per_eV_per_atom": 0.13, "dimensions_of_bonding": 3, "is_polar": false, "nearest_neighbours_Å": {"Ti–C": 2.21, "Hf–C": 2.28}, "neighbours": {"Hf": "6 C at 2.28 Å, 6 Ti at 3.17 Å and 6 Hf at 3.18 Å [HfC₆ octahedron]", "Ti": "6 C at 2.21 Å, 6 Hf at 3.17 Å and 6 Ti at 3.18 Å [TiC₆ octahedron]", "C": "3 Ti at 2.21 Å and 3 Hf at 2.28 Å"}, "lowest_mixture_of_other_formulas": [{"formula": "HfC", "space_group": "Fm-3m", "share_of_atoms": 0.5, "formation_energy_eV_per_atom": -1.086, "structure_is_from": "the Materials Project"}, {"formula": "TiC", "space_group": "Fm-3m", "share_of_atoms": 0.5, "formation_energy_eV_per_atom": -0.98, "structure_is_from": "the Materials Project"}], "energy_above_that_mixture_meV_per_atom": 47}, "notes_on_the_results": {"notes": ["No lower state came from starting with parallel spins.", "Its electrons could fill whole bands, but these overlap the next by at least 1.52 eV."]}, "run_times": {"relaxation_and_ground_state": ["The learned potential PET-MAD, first guess at the structure, which DFT may not use (4 atoms): 13 s on 4 vCPUs (AMD EPYC).", "r²SCAN single point, 4 runs (4 atoms): from 3 s (196 k-points, spin-polarised) to 8 s (864 k-points, spin-polarised, light settings) on 4 vCPUs (AMD EPYC), summing to 25 s.", "r²SCAN relaxation (4 atoms, 864 k-points, 5 steps): 10 s on 4 vCPUs (AMD EPYC).", "r²SCAN relaxation (4 atoms, 5,324 k-points, 5 steps): 11 s on 16 vCPUs (AMD EPYC).", "r²SCAN single point with band energies (4 atoms, 864 k-points, bands at 522 k-points): 7 s on 4 vCPUs (AMD EPYC).", "r²SCAN single point with density of states (4 atoms, 2,916 k-points): 12 s on 4 vCPUs (AMD EPYC).", "r²SCAN+SOC single point with density of states (4 atoms, 2,916 k-points): 13 s on 16 vCPUs (AMD EPYC).", "Together these used 11 vCPU-minutes."]}}